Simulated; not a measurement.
{"formula": "SiSe2", "space_group": "Ibam", "property": "point defect", "of": {"defect": "As on Se's site"}, "method": {"name": "HSE06 supercell at one k-point, with the atoms relaxed from where r²SCAN+rVV10 left them after a search in PBEsol, and corrected for its size, with r²SCAN+rVV10's changes of energy in a larger supercell of 96 atoms", "program": "VASP 6.6.1, with our DFT code for the band gap and the permittivities, and pydefect 0.10.1 for the correction", "known_error": "Only two deep acceptors' levels were checked, which were 0.06 and 0.13 eV deeper than measured; those tests had no larger supercell and no relaxation in the hybrid."}, "notes": ["Charges from +1 to −1 were calculated, in a supercell of 48 atoms whose images lie 11.7 Å apart. There, at one mean-value k-point, away from Γ, VASP relaxed 16 defect structures with PBEsol, and then, with r²SCAN+rVV10, the best at each charge that the defect held. A relaxation stops, often at its first step in the second functional, once it is predicted to gain under 4 meV more in the first or 8 meV in the second, and that gain is counted. One that runs out of steps may have up to 50 meV left. The size correction (after Kumagai and Oba) uses a static permittivity of 4.3 to 9.2 by axis.", "Only the nearest neighbours are listed, so longer bonds may be left out.", "The remaining notes are on the crystal's structure and ground state.", "A real form can lie above another if it is made at high pressure or temperature. DFT can also misrank two forms, as r²SCAN puts rutile above anatase, and hcp Co above bcc.", "The gap in r²SCAN+rVV10 is typically 20 to 30% too narrow, by our tests."], "caution": "Some of these results are doubtful; see the notes after them.", "structure": {"cell": {"a": 5.999, "b": 9.57, "c": 5.849}, "sites": [["Si", "4a", 0, 0, 0.25], ["Se", "8j", 0.2146, 0.1244, 0]], "relaxed_in": "r²SCAN+rVV10", "starting_structure": "a measured one from the Crystallography Open Database"}, "values": {"host_band_gap_eV": 2.7, "stable_charges": [1, 0, -1], "transition_levels": [{"charges": "+1/0", "above_valence_band_eV": 0.54, "below_conduction_band_eV": 2.16}, {"charges": "0/-1", "above_valence_band_eV": 1.61, "below_conduction_band_eV": 1.09}], "capture_of_a_carrier": {"charge_before": -1, "captures": "hole", "zero_phonon_line_eV": 1.61, "relaxation_energy_eV": 0.31, "mean_phonon_energy_meV": 51, "huang_rhys_factor": null, "classical_barrier_to_nonradiative_capture_eV": 1.36, "emission_peak_if_radiative_eV": 1.3, "emission_width_at_300_K_eV": 0.34}}, "ground_state": {"method": "r²SCAN+rVV10", "program": "our DFT code", "energy_above_hull_meV_per_atom": 15, "magnetic_order": "none"}, "notes_on_the_results": {"notes": ["VASP then relaxed the perfect cell and three of the defect's structures in HSE06, on the same lattice but without dispersion forces. The perfect cell's atoms moved by up to 0.02 Å, which gained 0.06 eV, and the defect's structures were given the same moves beforehand. The valence-band top is the perfect cell's highest level, moved by r²SCAN's step from its k-point to the true top. The gap of 2.70 eV is HSE06's by our DFT code on r²SCAN's structure, plus the 0.08 eV by which relaxing widened it at the cell's k-point.", "With r²SCAN+rVV10, VASP also relaxed the states that are stable or nearly so in a larger supercell, of 96 atoms whose images lie 15.1 Å apart, and corrected them likewise. That changed their energies by +0.09 eV at +1, 0.00 eV at 0 and −0.03 eV at −1. HSE06 wasn't run in that cell, and its energies at those charges are given the same changes.", "As the Fermi level rises through the gap, the defect's charge goes from +1 to 0, then −1. (+1/0) lies 0.54 eV above the valence-band top and 2.16 eV below the conduction-band bottom. (0/−1) lies 1.61 eV above the valence-band top and 1.09 eV below the conduction-band bottom.", "Counting from the valence-band top, the study from r²SCAN+rVV10's energies, in HSE06's gap of 2.62 eV on r²SCAN's structure, has (+1/0) at 0.37 eV; (0/−1) at 1.53 eV.", "At a charge of −1, it has 2 Si at 2.27 Å, where Se had 2 Si at 2.27 Å, and lies 0.3 Å off the site. At a charge of 0, with one unpaired electron and 71% of the atoms' spin on one As, it has 2 Si at 2.35 Å, where Se had 2 Si at 2.27 Å, and lies 0.3 Å off the site. At a charge of +1, it has 2 Si at 2.43 Å and 1 Se at 2.51 Å, where Se had 2 Si at 2.27 Å, and lies 1.3 Å off the site.", "The defect's own relaxation in HSE06 gained 0.02 eV at +1, 0.01 eV at 0 and 0.00 eV at −1.", "At a charge of −1 the defect can capture a hole from the valence-band top, which frees 1.61 eV. The atoms then move, by 4.4 amu^½ Å in mass-weighted distance, and give 0.31 eV to phonons, so the emission peaks at 1.30 eV. Of that relaxation, 0.07 eV is the correction for the cell's size, mostly for the ions' polarisation beyond it. The motion and its forces are only those within the cell. By the forces that set off that motion, the phonons' mean energy is 51 meV, and so the Huang–Rhys factor is 6.1. That makes the band 0.30 eV wide at half its height in the cold, and 0.34 eV at 300 K. The two states' parabolas cross 1.4 eV up, which is the classical barrier to capture without light. Any error in HSE06's gap passes into these energies. Stiff modes rule the phonons' mean energy, and far softer ones the atoms' motion, so that Huang–Rhys factor can't be trusted. In our one test, HSE06 put the emission of C in GaN 0.6 eV too low.", "At a charge of +1 at least one starting structure didn't settle, or rearranged the whole cell, and is left out.", "HSE06 often makes so wide a gap too narrow, by a few tenths of an eV or, in the widest, by over 2 eV, so levels may lie further from one edge or both than is given, and one just inside the true gap may be missed.", "The remaining notes are on the crystal's structure and ground state.", "The crystal lies 15 meV per atom above another structure of this formula, one built by analogy with a form of SiS₂, in space group P2_1/c, whose strongest bonds, judged by their lengths, form layers."]}, "run_times": {"this_property": ["Our DFT code, r²SCAN single point, 2 runs (6 atoms): 4 s (72 k-points) and 8 s (245 k-points) on 4 vCPUs (Intel Xeon 6975P-C).", "Our DFT code, r²SCAN single point with band energies, 3 runs (6 atoms): from 4 s (5×5×5 k-mesh, bands at 4 k-points) to 15 s (72 k-points, bands at 78 k-points) on 4 vCPUs, summing to 25 s.", "Our DFT code, HSE06 single point with band energies (6 atoms, 4×4×4 k-mesh, bands at 2 k-points): 30 s on 16 vCPUs (Intel Xeon).", "Our DFT code, r²SCAN DFPT Γ-point phonons, permittivity and Born charges with their ground state (6 atoms, 5×5×5 k-mesh, further k-points of its own for the field's response): 60 s on 4 vCPUs (Intel Xeon Platinum 8488C).", "pydefect, finite-size charge corrections, 20 runs: 2 to 3 s each on 4 vCPUs, summing to 45 s.", "Its runs, timed or not, include those on the perfect crystal, and the semilocal search for the defect's structures."]}}